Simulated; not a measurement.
{"material": "amorphous Al₈₈Ti₁₂ oxide", "nominal_atomic_percent": {"Al": 34.38, "O": 60.94, "Ti": 4.69}, "how_its_cells_were_made": "The learned potential PET-MAD-S 1.6 cooled 6 melts of about 99 atoms (starting temperature 3000 to 3300 K) at 66 to 73 K/ps, with its pressure corrected to DFT's, to 45% of their starting temperature, and then to 300 K in a few ps. VASP, in r²SCAN+rVV10 without spin, then relaxed each glass's atoms and volume at 0 K. Springs kept the hot anions from pairing. So fast a quench leaves more disorder than a real glass has, and the composition may really crystallise or unmix.", "cell": "Number 4 of 6. One cell's values scatter about the glass's.", "atoms_in_the_cell": {"Al": 34, "O": 61, "Ti": 5}, "structure": {"method": "A learned potential's quench, last relaxed in r²SCAN+rVV10 by our DFT code.", "cubic_cell_side_angstrom": 10.212, "positions_angstrom": {"Al": [[1.34, 7.33, 2.66], [6.25, 3.67, 5.63], [6.38, 2.8, 8.62], [8.98, 8.27, 7.71], [9.69, 0.7, 6.76], [3.41, 5.6, 0.06], [6.51, 5.58, 0.51], [2.91, 9.32, 3.77], [6.2, 2.12, 1.1], [1.64, 1.0, 9.94], [9.1, 2.2, 1.34], [8.43, 5.64, 8.67], [0.76, 10.15, 2.47], [0.62, 3.81, 0.15], [10.12, 4.6, 3.27], [3.21, 1.99, 2.45], [4.48, 1.07, 5.44], [0.98, 8.53, 5.69], [5.59, 0.03, 2.79], [7.9, 9.16, 5.11], [6.97, 4.22, 2.86], [4.59, 7.06, 2.54], [6.57, 7.12, 6.36], [2.51, 0.7, 7.3], [7.73, 6.79, 3.21], [9.21, 7.65, 0.51], [3.99, 4.82, 3.65], [7.81, 0.32, 9.36], [7.63, 1.67, 4.39], [5.35, 5.07, 7.73], [3.49, 2.95, 9.63], [8.06, 9.7, 1.95], [0.89, 5.86, 7.98], [5.9, 10.11, 7.53]], "O": [[2.86, 1.79, 0.77], [7.65, 7.13, 7.83], [4.95, 1.69, 2.4], [6.39, 3.96, 1.22], [0.23, 2.06, 0.04], [7.21, 10.05, 3.6], [6.0, 1.82, 5.14], [2.77, 8.52, 5.33], [9.43, 8.42, 5.99], [7.82, 1.99, 0.06], [1.09, 0.06, 6.31], [5.63, 4.16, 4.0], [5.18, 2.3, 9.82], [0.84, 8.79, 3.69], [8.97, 9.99, 8.07], [5.36, 8.58, 2.07], [2.48, 1.96, 8.54], [2.21, 0.67, 3.16], [4.38, 6.63, 4.25], [2.31, 4.17, 0.2], [6.34, 6.19, 2.31], [0.67, 7.37, 1.05], [9.41, 0.68, 2.29], [6.61, 9.04, 6.36], [8.09, 6.33, 0.14], [2.97, 8.01, 2.57], [6.43, 5.35, 6.29], [1.77, 9.82, 8.65], [3.58, 8.8, 10.09], [3.79, 5.58, 1.92], [5.17, 6.69, 0.0], [1.53, 6.96, 6.62], [2.29, 6.6, 9.24], [7.69, 2.5, 2.76], [9.99, 3.73, 1.75], [6.88, 4.62, 8.89], [3.35, 4.9, 5.45], [8.57, 9.3, 0.25], [10.12, 7.55, 8.85], [8.44, 5.18, 3.34], [9.31, 5.4, 7.07], [6.93, 1.27, 7.98], [4.27, 0.22, 7.01], [1.23, 9.8, 0.83], [6.56, 0.27, 1.24], [4.46, 10.07, 4.16], [1.36, 4.28, 6.91], [2.94, 1.91, 5.82], [7.34, 7.47, 4.73], [1.02, 5.89, 3.49], [9.75, 2.35, 7.29], [7.99, 3.26, 5.34], [8.69, 0.59, 5.33], [6.28, 9.36, 9.06], [2.92, 3.39, 3.48], [5.43, 3.33, 7.18], [8.59, 8.0, 2.3], [4.19, 4.61, 9.01], [0.35, 3.52, 4.63], [10.09, 4.94, 9.27], [4.74, 6.84, 7.11]], "Ti": [[2.12, 3.54, 5.44], [1.72, 8.35, 9.77], [3.37, 6.8, 5.88], [5.26, 8.57, 0.16], [9.57, 3.78, 6.28]]}}, "density": {"method": "The volume that VASP's r²SCAN+rVV10 gave after the learned potential's quench.", "known_error": "It was 4% from the measured density (root mean square) in 45 oxide glasses and dense films.", "g_per_cm3": 3.33}, "thermal_conductivity": {"method": "Calculated by the harmonic theory of Allen and Feldman, in r²SCAN+rVV10 without spin, by our plane-wave PAW DFT code. That relaxed the cell's atoms again at its volume, to 0.003 eV/Å, and found its force constants by perturbation theory, at 500 eV and Γ. They were interpolated to 4×4×4 wavevectors, with the long-ranged forces of the Born charges. A mode's diffusivity sums its couplings to the others by the heat flux, and we gave that sum's delta function a Gaussian's standard deviation of 1.5 meV, which is four spacings of the lower half of the modes. The modes have Bose–Einstein statistics, and the structure is frozen at every temperature. Anharmonicity, the long free paths of sound waves, any electrons' heat and a film's interfaces are left out.", "known_error": "It usually reads low, and it failed its check on films. For about 55 bulk oxide glasses at room temperature, it gave a median 0.8 of the measured value, and 0.65 to 1.1 for eight in ten. About a quarter of those were measured as diffusivities, which we multiplied by our own heat capacities. For 19 oxide and nitride films the median was 0.8 too, but that range was 0.5 to 1.6, and it predicted the changes between one laboratory's films no better than assuming none. In–Zn and In–Ga–Zn oxides read 0.45 to 0.75, and no oxide of Hf or Zr could be checked. Other temperatures are nearly unchecked, and the cold values can be much lower still, as Si₃N₄'s was at 100 K.", "cautions": ["Some of these results are doubtful; see the notes after them."], "at_300_k_w_per_m_k": 1.48, "along_x_y_and_z_at_300_k_w_per_m_k": [1.49, 1.57, 1.38], "by_temperature_w_per_m_k": {"100 K": 0.547, "150 K": 0.877, "200 K": 1.14, "250 K": 1.33, "300 K": 1.48, "400 K": 1.67, "500 K": 1.78, "600 K": 1.85}, "notes_on_the_results": {"cautions": ["In this cell, halving or doubling the Gaussian changes the value at 100 K by 12%."]}}, "dielectric_response": {"method": "Perturbation theory in r²SCAN+rVV10 by our DFT code, on a shifted 2×2×2 mesh, with the ions' part from the harmonic modes at Γ. One soft mode can dominate that part in a cell.", "known_error": "These weren't themselves checked against measurements. In 356 oxide cells both constants were a median 2% above those of a method in VASP, whose static constant erred by about 25% against measured oxides. That one was 1.6 to 1.8 times too high for five of nine films with much La or Zr, and only 0.4 to 0.6 of the four highest measured constants, those of Nb₂O₅, SrTa₂O₆, LaLuO₃ and a bismuth borate.", "electronic_dielectric_constant": 3.17, "static_dielectric_constant": 10.4, "mean_born_charges_e": {"Al": 2.87, "O": -1.94, "Ti": 4.09}}, "run_times": ["r²SCAN+rVV10 relaxation, perturbation theory with a field and Allen–Feldman sums in our DFT code (100 atoms): 347 s on 16 vCPUs (AMD EPYC)."]}